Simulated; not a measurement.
{"formula": "K3CoH6", "space_group": "Pnma", "property": "spin–orbit splittings at the band edges", "method": {"name": "r²SCAN with spin–orbit coupling", "program": "dft", "known_error": "In our tests on 11 semiconductors with no atom heavier than tellurium, r²SCAN's split-off energies were typically 5% under the measured ones (in Carrier and Wei, arXiv:cond-mat/0403409), while its gaps are usually too narrow, and its spin splittings have had only one test against measurement (Sakano et al., arXiv:1205.3005)."}, "notes": ["The bands, and so the gap, were made self-consistent with spin–orbit coupling, with no atom moved.", "The crystal has an inversion, which with time reversal keeps every level twofold, so no band's spins are split.", "The remaining notes are on the crystal's structure and ground state.", "The gap in r²SCAN is typically 20 to 30% too narrow, by our tests."], "structure": {"cell": {"a": 10.052, "b": 5.664, "c": 10.552}, "sites": [["K", "4c", 0.0505, 0.25, 0.1244], ["K", "4c", 0.2104, 0.25, 0.7504], ["K", "4c", 0.395, 0.25, 0.0375], ["Co", "4c", 0.2217, 0.25, 0.4005], ["H", "4c", 0.1407, 0.25, 0.5236], ["H", "4c", 0.3004, 0.25, 0.2721], ["H", "8d", 0.1243, 0.06, 0.3477], ["H", "8d", 0.1851, 0.5515, 0.9561]], "relaxed_in": "r²SCAN", "starting_structure": "a guess, made by putting other elements into another crystal's structure, and relaxing or resizing it with learned potentials"}, "values": {"r²SCAN_gap_without_the_coupling_eV": 2.46, "r²SCAN_gap_with_the_coupling_eV": 2.42, "valence_top_at": "Γ", "conduction_bottom_at": "Γ", "valence_spin_splitting_meV": 0, "valence_spin_splitting_coefficient_α_eV_Å": 0, "conduction_spin_splitting_meV": 0, "conduction_spin_splitting_coefficient_α_eV_Å": 0}, "ground_state": {"method": "r²SCAN", "program": "dft", "energy_above_hull_meV_per_atom": 0, "magnetic_order": "none"}, "notes_on_the_results": {"notes": ["Without the coupling, neither edge is a threefold level that lies clear of the other bands, so no split-off energy is given."]}, "run_times": {"this_property": ["r²SCAN+SOC single point with band energies (40 atoms, 16 k-points, with a search for the band edges over many further k-points): 34 s on 16 vCPUs (Intel Xeon)."]}}